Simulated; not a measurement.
{"formula": "Ca6P3N", "space_group": "R-3", "property": "electric field gradients and quadrupole couplings", "method": {"name": "r²SCAN+rVV10", "program": "dft", "known_error": "In our tests on 74 crystals, 83 quadrupole couplings of various elements lay typically 10% from the measured ones, and within 25% four times in five, though small ones can be far off."}, "notes": ["The gradients are for atoms at rest. Vzz is the tensor's principal value of largest size. A coupling is the size of eQVzz/h, for the isotope's tabulated quadrupole moment Q (Stone, IAEA, INDC(NDS)-0833, 2021). A site's number counts its element's sites in the structure's order.", "The remaining notes are on the crystal's structure and ground state.", "The gap in r²SCAN+rVV10 is typically 20 to 30% too narrow, by our tests."], "caution": "Some of these results are doubtful; see the notes after them.", "values": {"sites": {"Ca1": {"Vzz_1e21_V_per_m2": 5.6, "asymmetry": 0.8, "isotope": "43Ca", "quadrupole_coupling_size_MHz": 5.52, "highest_NQR_line_MHz": 1.1}, "Ca2": {"Vzz_1e21_V_per_m2": -3.34, "asymmetry": 0.41, "isotope": "43Ca", "quadrupole_coupling_size_MHz": 3.3, "highest_NQR_line_MHz": 0.695}, "P": {"Vzz_1e21_V_per_m2": -1.63, "asymmetry": 0.92}, "N1": {"Vzz_1e21_V_per_m2": 1.69, "asymmetry": 0.0, "Vzz_axis": "along c", "isotope": "14N", "quadrupole_coupling_size_MHz": 0.833, "highest_NQR_line_MHz": 0.625}, "N2": {"Vzz_1e21_V_per_m2": -0.4, "asymmetry": 0.0, "Vzz_axis": "along c", "isotope": "14N", "quadrupole_coupling_size_MHz": 0.196, "highest_NQR_line_MHz": 0.147}}}, "structure": {"cell": {"a": 11.776, "c": 12.91}, "sites": [["Ca", "18f", 0.0298, 0.1842, 0.3942], ["Ca", "18f", 0.0313, 0.1975, 0.9016], ["P", "18f", 0.0462, 0.2708, 0.6912], ["N", "3a", 0, 0, 0], ["N", "3b", 0, 0, 0.5]], "relaxed_in": "r²SCAN+rVV10", "starting_structure": "a calculated one from the Alexandria database"}, "ground_state": {"method": "r²SCAN+rVV10", "program": "dft", "energy_above_hull_meV_per_atom": 72, "magnetic_order": "none"}, "notes_on_the_results": {"notes": ["By Löwdin's projections, N1's p orbital along the axis of Vzz holds 1.44 electrons, and the two across it 1.48 each on average; N2's p orbital along the axis of Vzz holds 1.47 electrons, and the two across it 1.45 each on average. These counts move charge from anions to cations, so they compare only between sites with like neighbours, and to about 0.03 electron. In our tests an imbalance of under 0.2 electron followed the gradient poorly.", "Where the asymmetry is near 1, Vzz's sign and axis say little."]}, "run_times": {"this_property": ["r²SCAN+rVV10 single point with electric field gradients (20 atoms, 81 k-points): 11 s on 16 vCPUs (AMD EPYC).", "r²SCAN+rVV10 single point (20 atoms, 81 k-points): 12 s on 16 vCPUs (AMD EPYC).", "Together these used 6.1 vCPU-minutes."]}}